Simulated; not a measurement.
{"formula": "Nb2V2W", "space_group": "Cmcm", "property": "relaxed structure and formation energy", "method": {"name": "r²SCAN", "program": "dft", "known_error": "On magnetic metals in our tests, it missed measured formation enthalpies by 0.08 eV per atom and volumes by 2% on average. Its competing phases and elements may have used any of our builds. Put on one zero, their energies agreed within 0.13 meV per atom in nine of ten, but about one magnetic run in fifty ended in another state."}, "notes": ["A learned potential took the relaxation's first steps, and DFT finished it. No distortion of lower symmetry was looked for, except any that an order of spins or orbitals brings, so the crystal may be unstable against one.", "The values with spin–orbit coupling rest on a further run, with no atom moved and the spins started along c. All the others leave it out.", "The hull is built from a list of measured and predicted phases of these elements, in the same method. Most of those were relaxed by a learned potential and then loosely by DFT, which in a few left the potential's cell as it was.", "In our tests the cohesive energies of 22 transition metals missed by 0.4 eV per atom on average, and a compound carries its elements' errors in proportion.", "The states at the Fermi level are averaged over about 0.1 eV.", "A label such as Nb1 counts that element's sites, in the structure's order.", "The formation energy is relative to bcc Nb, bcc V and bcc W.", "Our list of phases has no other structure of this formula, so none was compared."], "caution": "Some of these results are doubtful; see the notes after them.", "values": {"formation_energy_eV_per_atom": 0.004, "energy_above_hull_meV_per_atom": 83, "cohesive_energy_eV_per_atom": 6.03, "band_gap_eV": 0.0, "states_at_fermi_level_per_eV_per_atom": 0.99, "unenhanced_sommerfeld_coefficient_mJ_per_K2_per_mol_of_atoms": 2.33, "density_g_per_cm3": 9.95, "volume_Å3_per_atom": 15.74, "magnetic_order": "antiferromagnetic", "kind_of_order_is_decided_in_this_method": true, "net_moment_μB_per_formula_unit": 0.0, "formation_energy_with_spin_orbit_eV_per_atom": 0.01, "band_gap_with_spin_orbit_eV": 0.0, "states_at_fermi_level_with_spin_orbit_per_eV_per_atom": 1.0, "dimensions_of_bonding": 3, "is_polar": false, "nearest_neighbours_Å": {"V–V": 2.49, "V–W": 2.65, "Nb–V": 2.7, "Nb–Nb": 2.75}, "neighbours": {"Nb1": "4 V (2 at 2.70 and 2 at 3.09 Å), 4 W at 2.75 Å and 6 Nb (2 at 2.91, 2 at 3.19 and 2 at 3.25 Å)", "Nb2": "10 Nb at 2.75 to 3.25 Å and 4 W (2 at 2.85 and 2 at 3.32 Å)", "V1": "10 V at 2.49 to 3.19 Å, 2 Nb at 2.70 Å and 2 W at 3.12 Å", "V2": "10 V at 2.49 to 3.19 Å, 2 W at 2.65 Å and 2 Nb at 3.09 Å", "W": "4 V (2 at 2.65 and 2 at 3.12 Å), 8 Nb (4 at 2.75, 2 at 2.85 and 2 at 3.32 Å) and 2 W at 3.19 Å"}, "lowest_mixture_of_other_formulas": [{"formula": "Nb2V3W", "space_group": "R-3m", "share_of_atoms": 0.8, "formation_energy_eV_per_atom": -0.089, "structure_is_from": "Alexandria"}, {"formula": "NbW", "space_group": "Fd-3m", "share_of_atoms": 0.133, "formation_energy_eV_per_atom": -0.058, "structure_is_from": "OQMD"}, {"formula": "Nb", "share_of_atoms": 0.067}], "energy_above_that_mixture_meV_per_atom": 83}, "structure": {"cell": {"a": 3.188, "b": 22.008, "c": 4.486}, "sites": [["Nb", "4c", 0, 0.1414, 0.25], ["Nb", "4c", 0, 0.752, 0.25], ["V", "4c", 0, 0.5425, 0.25], ["V", "4c", 0, 0.9553, 0.25], ["W", "4c", 0, 0.3592, 0.25]], "relaxed_in": "r²SCAN", "before_relaxation": {"source": "a calculated one from the Alexandria database", "space_group": "Cmcm", "cell": {"a": 3.199, "b": 21.98, "c": 4.536}, "sites": [["Nb", "4c", 0, 0.141, 0.25], ["Nb", "4c", 0, 0.7517, 0.25], ["V", "4c", 0, 0.5423, 0.25], ["V", "4c", 0, 0.9556, 0.25], ["W", "4c", 0, 0.3594, 0.25]]}}, "notes_on_the_results": {"notes": ["Only some starts reach its moments, and DFT often gives such a metal moments that the real one lacks, so this one's may not be real.", "In its magnetic order, a distortion shifts atoms by up to 0.01 Å, which is averaged out in the structure that is given."]}, "run_times": {"relaxation_and_ground_state": ["The learned potential PET-OMat, first guess at the structure, which DFT may not use (10 atoms): 7 s on 4 vCPUs (AMD EPYC).", "r²SCAN single point, 6 runs (10 atoms): from 17 s (320 k-points, light settings) to 35 s (640 k-points) on 4 vCPUs (Intel Xeon), summing to 2.4 min.", "r²SCAN single point, 21 runs: from 8 s (10 atoms, 336 k-points, spin-polarised, light settings) to 58 s (20 atoms, 400 k-points, spin-polarised) on 16 vCPUs, summing to 7.3 min.", "r²SCAN relaxation, 5 runs (spin-polarised): from 23 s (10 atoms, 336 k-points, 7 steps) to 58 s (20 atoms, 147 k-points, 6 steps) on 16 vCPUs (AMD EPYC), summing to 2.8 min.", "r²SCAN single point with band energies, 2 runs (20 atoms, 400 k-points, bands at 197 k-points, spin-polarised): 85 to 93 s each on 16 vCPUs (AMD EPYC).", "r²SCAN single point with density of states (20 atoms, 72 k-points, 576-point k-mesh for the density of states, spin-polarised): 59 s on 16 vCPUs (AMD EPYC).", "r²SCAN+SOC single point with density of states (20 atoms, 72 k-points, 576-point k-mesh for the density of states): 3.0 min on 16 vCPUs (AMD EPYC).", "Together these used 4.7 vCPU-hours."]}}